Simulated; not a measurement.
{"formula": "SrFe2O4", "space_group": "P2_1/m", "property": "Bader charges", "method": {"name": "r²SCAN+U (U = 2.5 eV on Fe), with Bader's analysis of the density", "program": "our DFT code", "known_error": "In our tests on over 100 crystals, our DFT code's and VASP's mean charges of an element differed by 0.01 e in the median, and by about 0.3 e at most, in perchlorates, where our DFT code's match a calculation with all the electrons."}, "notes": ["Sites are numbered by element in the order of the structure's list, and are given only where an element's atoms differ by 0.05 e or more.", "A Bader charge is not an oxidation state: in a salt it's usually smaller, and in an alloy it also counts how the atoms share the space.", "Our own script averages the atoms' charges, and gives any maximum of the density on a bond between two like atoms of a non-metal or metalloid to those atoms.", "The remaining notes are on the crystal's structure and ground state.", "In our tests on oxides, the gap in r²SCAN with a U missed measured ones by 0.5 eV on average, and was about as often too wide as too narrow.", "r²SCAN+U can choose the wrong magnetic order, or give one to a crystal that really has none."], "caution": "The crystal's structure or ground state is in some doubt; see the notes after the results.", "structure": {"cell": {"a": 5.912, "b": 4.011, "c": 7.548, "beta": 101.4}, "sites": [["Sr", "2e", 0.2292, 0.25, 0.4235], ["Fe", "2e", 0.3448, 0.25, 0.8668], ["Fe", "2e", 0.8429, 0.25, 0.8906], ["O", "2e", 0.0403, 0.25, 0.6948], ["O", "2e", 0.1454, 0.25, 0.0741], ["O", "2e", 0.5568, 0.25, 0.6919], ["O", "2e", 0.6402, 0.25, 0.0734]], "relaxed_in": "r²SCAN+U (U = 2.5 eV on Fe)", "starting_structure": "a calculated one from the Open Quantum Materials Database"}, "values": {"mean_charges_e": {"Sr": 1.6, "Fe": 1.88, "O": -1.34}, "charges_of_unlike_sites_e": {"O1": -1.38, "O2": -1.32, "O3": -1.37, "O4": -1.29}, "mean_basin_volumes_Å3": {"Sr": 17.1, "Fe": 7.6, "O": 13.8}}, "ground_state": {"method": "r²SCAN+U", "program": "our DFT code", "energy_above_hull_meV_per_atom": 20, "magnetic_order": "antiferromagnetic"}, "notes_on_the_results": {"notes": ["The remaining notes are on the crystal's structure and ground state.", "Another structure of this formula, a measured one (COD 1526519) in space group P2_1/c, lies 18 meV per atom below the crystal."]}, "run_times": {"this_property": ["Our DFT code, r²SCAN+U single point with Bader charges (28 atoms, 144 k-points, spin-polarised): 69 s on 16 vCPUs (AMD EPYC)."]}}